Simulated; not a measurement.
{"formula": "MgB4", "space_group": "Pnma", "property": "barrier to an atom's migration", "of": {"atom": "Mg", "mechanism": "vacancy", "path": "the easiest that leads in all three directions"}, "method": {"name": "r²SCAN in a supercell, on paths from nudged elastic bands in the learned potential PET-MAD", "program": "The DFT code, with UPET 0.3.1 and ASE 3.30 for the paths"}, "notes": ["The barrier is the least energy, above the lowest form of one isolated vacancy, at which the hops that were found join into one network in three directions. The energy to make the vacancy, its binding to other defects, and zero-point motion are left out.", "The supercell has 80 atoms and repeats every 9.2 Å, with the crystal's lattice held. The supercell is neutral, but its vacancy may pass charge to the crystal's bands, and a real one may be charged.", "The potential's own values come from structures that the learned potential PET-MAD relaxed and DFT didn't. The potential was trained on r²SCAN.", "For such a defect a potential can be much farther from DFT than for a simple ion in a salt.", "Fixed settings of the search for hops, unless a run says otherwise: BFGS relaxes the defect's forms to 0.015 eV/Å or for 150 steps, whichever comes first. A band starts with 5 to 9 images between its ends, and has springs of 1 eV/Å² and the improved tangent. FIRE moves it to 0.3 eV/Å or for 25 steps, and then, with its top image climbing and looser limits for the others, to 0.04 eV/Å or for 80 steps. A band that passes a resting place is split there. A top image that hasn't settled is then moved on its own, by BFGS. A hop is given up if its ends relax to other places, if over 0.12 eV/Å is left on its top image, or if an atom jumps over 2.2 Å between images. In a larger cell BFGS relaxes each form and saddle to 0.01 eV/Å or for 110 steps, with a saddle kept from moving along its band. Any band still running 120 minutes into the search is stopped, and so is any relaxation at 180 minutes.", "Fixed settings of DFT's correction of a hop: it takes up to 10 quasi-Newton steps, which start from the potential's force constants and move no atom over 0.2 Å. They end once the next is predicted to change the energy by under 0.02 eV, or 0.06 after the last that is allowed, and that change is added. A saddle whose first forces reach 0.15 eV/Å (rms) is also tested by a step off it, if any step is left."], "caution": "Some of these results are doubtful; see the notes after them.", "values": {"barrier_in_all_three_directions_eV": 0.78, "hops_calculated_in_DFT": [{"between": "two Mg sites", "length_Å": 3.2, "direction": "in the ac plane", "saddle_above_the_lowest_form_eV": 0.52}, {"between": "two Mg sites", "length_Å": 3.04, "saddle_above_the_lowest_form_eV": 0.78}], "neighbours_of_the_moving_atom": {"at_the_limiting_saddle": "4 B at 2.16 to 2.24 Å", "nearest_other_atom_there": "B at 2.86 Å", "nearest_B_there_had_they_not_moved": "1.99 to 2.08 Å", "nearest_B_when_it_is_on_its_lattice_site": "11 at 2.36 to 2.75 Å"}, "by_the_learned_potential_alone": {"barrier_in_all_three_directions_without_size_correction_eV": 0.84, "energies_along_the_limiting_hop_without_size_correction_eV": [0.0, 0.19, 0.6, 0.84, 0.62, 0.21, 0.01], "limiting_hop_bows_by_Å": 0.1}}, "structure": {"cell": {"a": 5.484, "b": 4.38, "c": 7.398}, "sites": [["Mg", "4c", 0.0431, 0.25, 0.1387], ["B", "4c", 0.0521, 0.25, 0.6478], ["B", "4c", 0.2214, 0.25, 0.8477], ["B", "8d", 0.1328, 0.0581, 0.4372]], "relaxed_in": "r²SCAN", "starting_structure": "a measured one from the Crystallography Open Database"}, "ground_state": {"method": "r²SCAN", "program": "dft", "energy_above_hull_meV_per_atom": 0, "magnetic_order": "none"}, "notes_on_the_results": {"notes": ["The barrier isn't corrected for the strain between the defect and its periodic copies, which is often worth 0.1 eV. The potential's correction, from a cell of 320 atoms (14.8 Å), wasn't applied, since the potential is too far from r²SCAN here.", "With the vacancy at rest the supercell has an empty level that is no higher than the top of the crystal's valence band, so the vacancy itself is probably charged.", "The vacancy and the saddle were both started with a spin, and ended with none.", "On the potential's vacancy and saddle, r²SCAN found forces of 0.17 eV/Å (rms). Relaxing them in r²SCAN moved atoms by up to 0.06 Å. That took 1 step for the vacancy and 1 step for the saddle.", "The easiest path, which crosses the crystal along a, takes 0.52 eV, by a calculation that rests partly on structures which only the potential relaxed.", "In the supercell the potential has 0.76 eV for the saddle that limits its own easiest path, and on the same structures, with no atom moved, a second potential, PET-OMat, has 0.77 eV.", "The search follows a limited number of forms and hops, and can miss a lower path. Of 3 candidate hops, 2 were followed to a saddle.", "The remaining notes are on the crystal's structure and ground state.", "In r²SCAN, a gap as narrow as this crystal's is often half the real one, or less."]}, "run_times": {"this_property": ["The learned potential PET-MAD, relaxations and nudged elastic bands for a vacancy's hops (79 atoms, at least 2 paths, minima and saddles relaxed again with 319 atoms): 92 s on 16 vCPUs (AMD EPYC).", "The learned potential PET-MAD, finite-difference Hessian to precondition DFT's steps, 3 runs (79 atoms): 47 to 59 s each on 4 vCPUs (Intel Xeon), summing to 2.7 min.", "r²SCAN single point, 8 runs (79 atoms, 9 k-points, spin-polarised): 15 to 30 s each on 16 vCPUs (AMD EPYC), summing to 3.1 min.", "Together these used 85 vCPU-minutes."]}}